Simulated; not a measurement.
{"formula": "LaIrPtAl2", "space_group": "P4/nmm", "property": "surface energy and work function", "of": {"face": "(1 0 1)", "termination": "La, with IrAl at 0.95 Å beneath it as cut"}, "method": {"name": "r²SCAN on a slab", "program": "dft", "known_error": "In our r²SCAN tests, work functions were 0.2 eV too low on average and up to 0.7 (37 faces of 16 crystals), and five elements' mean surface energies within 21% of measurement; compounds' are untested."}, "notes": ["The surface stress is rough: in our test on one face of a metal, it went from 0.8 to 1.9 N/m with the mesh and the thickness.", "The cut parts a slightly buckled plane of atoms, and a face that ends in the whole plane can have very different values.", "The cut breaks 20.8 La–Al (3.30 to 3.43 Å), 8.3 La–Pt (3.34 Å), 4.2 Al–Al (3.07 Å), 4.2 Ir–Al (2.48 Å), 4.2 Ir–Ir (3.07 Å), 4.2 La–Ir (3.25 Å) and 4.2 Pt–Al (2.55 Å) bonds per nm², for the two new faces together.", "The slab is bare and stoichiometric. A learned potential (PET-OMat) chose its cut and starting positions, from which r²SCAN relaxed it. A reconstruction may have been missed, and no other thickness was tried.", "The values leave out spin–orbit coupling."], "values": {"surface_energy_J_per_m2": 1.56, "work_function_eV": 3.19, "tensile_surface_stress_averaged_over_directions_N_per_m": 1.4, "outer_atoms_move_out_from_slab_middle_A": {"La": -0.18}}, "structure": {"origin_choice": 2, "cell": {"a": 4.34, "c": 10.171}, "sites": [["La", "2c", 0.25, 0.25, 0.2383], ["Ir", "2a", 0.75, 0.25, 0], ["Pt", "2c", 0.25, 0.25, 0.6318], ["Al", "2b", 0.75, 0.25, 0.5], ["Al", "2c", 0.25, 0.25, 0.8817]], "relaxed_in": "r²SCAN", "starting_structure": "a guess, made by putting other elements into another crystal's structure, and relaxing or resizing it with learned potentials", "slab": {"atoms": 30, "thickness_A": 12.0, "surface_cell": {"a": 4.34, "b": 11.06, "gamma": 90.0}}}, "ground_state": {"method": "r²SCAN", "program": "dft", "energy_above_hull_meV_per_atom": 0, "magnetic_order": "none"}, "run_times": {"this_property": ["The learned potential PET-OMat, first guess at the structure, which DFT may not use (10 atoms): 10 s on 4 vCPUs (AMD EPYC).", "The learned potential PET-OMat, screening and relaxations of candidate slabs, 3 runs (at most 112 atoms): from 19 s (1 face) to 3.0 min (13 faces) on 16 vCPUs (Intel Xeon), summing to 4.0 min.", "r²SCAN relaxation in a fixed cell, 4 runs (cell with vacuum): from 25 s (20 atoms, 81 k-points, 5 steps) to 72 s (30 atoms, 36 k-points, 6 steps) on 16 vCPUs (Intel Xeon), summing to 3.5 min.", "r²SCAN single point, 8 runs: from 16 s (10 atoms, 1,183 k-points) to 66 s (30 atoms, 78 k-points, cell with vacuum) on 16 vCPUs (Intel Xeon), summing to 4.8 min.", "Together these used 3.3 vCPU-hours.", "These runs were for 4 cuts of its faces together."]}}